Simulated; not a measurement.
{"material": "amorphous SiO₂/largely crystalline HfO₂ with an oxide layer of Sm, at 3.6×10¹⁴ cations/cm²", "family": "thinner and thicker dipole layers between amorphous silica and largely crystalline hafnia", "design": {"dopant": "Sm", "codopant": null, "share": 50, "cations": 4}, "added_cations_1e14_per_cm2": {"Sm": 3.63}, "method": "Learned potentials made this structure. NEP89 quenched the two films, and PET-MAD relaxed them, and then, with every mass set to 25 u, melted the middle of the stack at 5000 K, held it at 3200 K for 4.5 ps, cooled it to 1400 K in 9 ps and then to 100 K, and relaxed it. r²SCAN in our DFT code at 500 eV (PAW, Γ point, dipole correction) then relaxed it for up to 12 steps, towards 0.12 eV/Å. Atoms tagged 0 stayed where the potentials put them, and those tagged 2 moved as one body. The undoped stacks' and crystalline oxides' values were calculated beforehand in our DFT code, with the same PAW files. A threshold shift is the vacuum step of a blank, which is the same stack with a layer of HfO₂, less this stack's. The learned potential is poor for open 4f shells, so it melted Y in place of Sm, and only the DFT relaxation tells the two apart. There Sm is trivalent, with its 4f electrons held in the core, so their levels are left out of the gap. The blank's layer has as many cations as this one. What HSE06 adds to the blank is taken from a blank with eight. No cell was tested for whether bonds still join the silica to the hafnia.", "check_against_measurements": "At this dose the method failed its check. With La, Al and Y, mean shifts from the blank were 0.165 V off, where predicting no shift gives 0.166, though the three came out in the measured order. From the stack with no layer, which wasn't the check's zero, they were 0.05 V off. The measured values were interpolated or scaled from other doses, and the other elements and quantities are unchecked at this one. No measured shift was compared for Sm.", "limits": "There is no silicon channel, gate metal or fixed charge, and the layer was put at the interface by hand. The potentials have no explicit long-range electrostatics. PET-MAD's energies favour large dipoles more than r²SCAN's do, so it probably exaggerates differences between layers. The slab's free faces can set its gap. The melt's height is fixed by an assumed volume for each oxide, which the added thickness mostly repeats.", "note": "This is one small glass. Its step scatters from glass to glass by 0.6 to 1.2 V, depending on the layer, so only the mean of many is a prediction. A state's shares are as our DFT code divides it among the atoms, and another division would give other shares.", "caution": "Some of these results are doubtful; see the notes after them.", "zero_of_the_shifts": "The blank only adds HfO₂ to HfO₂, which should shift nothing, yet its vacuum step lies 0.21 ± 0.05 V from that of the stack with no layer, for an unknown cause. So the zero of these shifts is unsure by about that much, and those from the blank were mostly more negative than the measured ones.", "threshold_shift_of_all_cells_V": {"mean": -0.344, "standard_error": 0.074, "cells": 128, "mean_from_the_stack_with_no_layer": -0.13}, "r2SCAN": {"vacuum_step_hafnia_less_silica_eV": -1.717, "slab_gap_eV": 4.058, "highest_filled_state_shares": {"O": 0.94, "Si": 0.03, "Hf": 0.0, "Sm": 0.02}, "lowest_empty_state_shares": {"O": 0.41, "Si": 0.0, "Hf": 0.58, "Sm": 0.0}, "threshold_shift_V": 1.039, "largest_force_left_eV_per_angstrom": 0.111, "dopants": {"Sm": {"effective_coordination_number": 5.36, "oxygen_bond_angstrom": 2.317, "share_of_its_oxygens_on_Si": 0.56, "share_of_its_oxygens_on_Hf": 0.67}}, "Si_O_Si_bridges": 39, "oxygens_on_one_Si": 18, "O_O_bonds": 0}, "structure_from_the_learned_potentials": {"cell_angstrom": [10.5, 10.5, 28.0], "elements": "O Si O Si O O O O O O Si O Si O O O O Si O Si O O O Si O O Si O O O O Si Si Si O O Si O Si O O O O O O O Si Si Si O Si O Si Si O Si O O O O Si O Si Si O O O O O O Si O O Hf O O O O O O O Hf O O Hf O O Hf Hf Hf Hf O O O O O Hf O O O O O Hf O Hf Hf Hf O Hf O Hf Hf O O O Hf O Hf Hf O O O O Hf O O O O O O Hf O O Hf O O Hf O O Hf Hf O O O O Sm O Sm Sm O O Sm O O", "tags": "1000110001011011010110111001100111110001110011100010011110000100000001001121121222111222111222112121122121211221121121122122122221122211211222111111111111", "positions_angstrom": [[1.33, 2.79, 10.742], [8.499, 0.38, 6.639], [6.005, 5.307, 8.231], [9.253, 5.872, 7.174], [5.32, 1.633, 12.263], [6.541, 4.172, 10.527], [2.183, 1.842, 8.42], [8.112, 10.235, 8.082], [0.698, 2.908, 6.5], [6.18, 8.861, 9.338], [9.8, 2.844, 7.347], [9.615, 5.843, 10.831], [0.999, 1.768, 9.565], [5.594, 0.103, 7.613], [9.732, 3.742, 12.49], [0.168, 1.317, 13.49], [1.512, 9.627, 8.088], [6.342, 8.145, 10.787], [10.091, 1.973, 8.683], [9.252, 7.221, 10.05], [4.306, 4.475, 9.826], [7.318, 10.379, 5.627], [6.621, 0.828, 10.104], [5.181, 5.076, 11.077], [6.024, 9.395, 11.825], [7.854, 5.862, 6.342], [1.434, 7.113, 6.325], [2.627, 0.993, 13.683], [4.563, 4.322, 12.414], [1.994, 0.681, 6.059], [9.397, 4.352, 7.713], [1.117, 9.314, 10.791], [1.224, 0.086, 13.646], [9.975, 5.332, 12.31], [10.143, 4.992, 17.065], [5.5, 6.708, 11.158], [5.011, 2.874, 6.424], [5.503, 6.865, 6.124], [4.252, 7.87, 6.132], [7.897, 7.694, 10.816], [2.47, 8.587, 10.107], [0.875, 0.31, 10.269], [9.069, 6.907, 8.438], [4.816, 9.271, 5.416], [10.382, 8.339, 10.368], [5.154, 6.664, 14.892], [5.37, 3.036, 13.125], [2.5, 8.381, 8.48], [2.096, 2.129, 6.815], [8.59, 2.023, 6.617], [3.868, 7.617, 15.048], [5.71, 4.23, 5.843], [5.738, 3.947, 9.108], [8.321, 9.106, 17.8], [6.814, 3.702, 13.371], [6.453, 0.518, 11.734], [1.238, 9.484, 12.419], [1.685, 7.072, 7.944], [0.053, 6.23, 6.206], [9.991, 10.393, 6.333], [1.025, 9.971, 6.558], [8.439, 3.963, 15.269], [6.66, 10.376, 8.795], [6.28, 5.552, 6.63], [3.852, 8.416, 7.599], [5.303, 1.534, 5.542], [3.381, 3.003, 6.39], [5.571, 2.79, 7.969], [1.128, 8.597, 5.73], [9.351, 6.162, 13.626], [5.718, 0.02, 5.99], [2.946, 6.941, 5.639], [1.295, 2.388, 18.639], [0.832, 6.131, 14.662], [6.537, 9.026, 20.764], [8.278, 5.16, 18.919], [1.436, 7.684, 18.563], [6.534, 3.779, 20.765], [8.325, 2.285, 18.725], [8.287, 3.453, 22.576], [8.287, 8.704, 22.577], [4.785, 4.893, 21.059], [3.012, 10.319, 16.971], [1.213, 10.356, 18.774], [10.033, 1.195, 18.41], [10.036, 9.027, 20.761], [1.293, 1.01, 22.524], [8.285, 10.142, 21.051], [3.148, 6.463, 18.429], [2.977, 1.247, 18.47], [1.286, 3.764, 17.069], [10.039, 1.052, 20.57], [4.787, 1.01, 22.523], [3.033, 3.78, 20.766], [10.06, 2.406, 16.81], [1.242, 4.229, 15.016], [4.787, 10.14, 21.052], [4.8, 10.37, 18.921], [1.284, 3.45, 22.584], [7.73, 0.818, 12.622], [4.928, 7.67, 18.568], [6.536, 6.303, 20.574], [3.035, 7.556, 22.156], [1.352, 5.115, 18.934], [3.035, 2.304, 22.151], [8.395, 3.796, 17.255], [10.036, 2.306, 22.152], [6.807, 5.472, 16.77], [1.227, 9.059, 16.943], [1.282, 8.704, 22.578], [1.286, 4.891, 21.058], [10.309, 6.439, 18.41], [4.342, 9.236, 15.02], [3.038, 1.057, 20.564], [8.025, 10.31, 18.864], [4.882, 9.206, 17.206], [4.782, 3.451, 22.58], [6.635, 6.517, 18.461], [3.859, 0.905, 15.291], [10.039, 3.776, 20.765], [8.279, 1.014, 22.521], [2.964, 2.322, 16.575], [1.292, 6.263, 22.528], [1.285, 10.143, 21.051], [8.609, 7.675, 18.519], [3.04, 6.306, 20.571], [3.034, 9.031, 20.769], [10.036, 6.302, 20.574], [8.288, 6.262, 22.529], [6.924, 8.665, 17.073], [6.357, 1.427, 18.414], [6.534, 1.053, 20.565], [4.787, 8.7, 22.577], [6.537, 7.554, 22.156], [4.633, 2.457, 18.648], [6.634, 2.828, 16.998], [10.036, 7.559, 22.153], [4.914, 5.206, 18.829], [5.521, 0.58, 16.589], [6.534, 2.305, 22.149], [8.288, 4.892, 21.056], [4.786, 6.26, 22.533], [1.136, 9.818, 15.071], [4.686, 2.693, 14.581], [1.063, 5.478, 12.662], [4.771, 3.899, 16.909], [2.517, 7.118, 14.327], [7.232, 5.571, 14.559], [8.691, 2.363, 13.752], [3.297, 7.776, 16.68], [9.692, 9.788, 17.175], [1.441, 3.136, 12.8], [0.3, 7.326, 16.319], [2.912, 5.093, 16.975]]}, "structure_after_r2SCAN": {"cell_angstrom": [10.5, 10.5, 28.0], "elements": "O Si O Si O O O O O O Si O Si O O O O Si O Si O O O Si O O Si O O O O Si Si Si O O Si O Si O O O O O O O Si Si Si O Si O Si Si O Si O O O O Si O Si Si O O O O O O Si O O Hf O O O O O O O Hf O O Hf O O Hf Hf Hf Hf O O O O O Hf O O O O O Hf O Hf Hf Hf O Hf O Hf Hf O O O Hf O Hf Hf O O O O Hf O O O O O O Hf O O Hf O O Hf O O Hf Hf O O O O Sm O Sm Sm O O Sm O O", "tags": "1000110001011011010110111001100111110001110011100010011110000100000001001121121222111222111222112121122121211221121121122122122221122211211222111111111111", "positions_angstrom": [[1.392, 2.853, 10.629], [8.499, 0.38, 6.639], [6.005, 5.307, 8.231], [9.253, 5.872, 7.174], [5.538, 1.592, 12.212], [6.603, 4.16, 10.49], [2.183, 1.842, 8.42], [8.112, 10.235, 8.082], [0.698, 2.908, 6.5], [6.245, 8.837, 9.335], [9.8, 2.844, 7.347], [9.881, 5.843, 10.747], [1.002, 1.772, 9.546], [5.594, 0.103, 7.613], [10.091, 3.732, 12.416], [0.626, 1.247, 13.43], [1.512, 9.627, 8.088], [6.433, 8.097, 10.766], [10.091, 1.973, 8.683], [9.346, 7.198, 10.031], [4.337, 4.467, 9.881], [7.318, 10.379, 5.627], [6.681, 0.82, 10.086], [5.274, 5.058, 11.093], [6.165, 9.344, 11.814], [7.854, 5.862, 6.342], [1.434, 7.113, 6.325], [3.087, 0.809, 13.444], [4.751, 4.242, 12.435], [1.994, 0.681, 6.059], [9.397, 4.352, 7.713], [1.171, 9.312, 10.757], [1.642, -0.009, 13.538], [10.411, 5.285, 12.156], [10.692, 4.84, 16.859], [5.569, 6.682, 11.162], [5.011, 2.874, 6.424], [5.503, 6.865, 6.124], [4.252, 7.87, 6.132], [7.967, 7.569, 10.818], [2.513, 8.58, 10.089], [0.928, 0.333, 10.305], [9.069, 6.907, 8.438], [4.816, 9.271, 5.416], [10.398, 8.391, 10.33], [5.598, 6.531, 14.744], [5.678, 2.986, 13.055], [2.5, 8.381, 8.48], [2.096, 2.129, 6.815], [8.59, 2.023, 6.617], [4.318, 7.488, 14.838], [5.71, 4.23, 5.843], [5.738, 3.947, 9.108], [8.877, 8.935, 17.541], [7.116, 3.65, 13.271], [6.627, 0.448, 11.695], [1.406, 9.372, 12.369], [1.685, 7.072, 7.944], [0.053, 6.23, 6.206], [9.991, 10.393, 6.333], [1.025, 9.971, 6.558], [8.973, 3.957, 15.075], [6.66, 10.376, 8.795], [6.28, 5.552, 6.63], [3.852, 8.416, 7.599], [5.303, 1.534, 5.542], [3.381, 3.003, 6.39], [5.571, 2.79, 7.969], [1.128, 8.597, 5.73], [9.887, 6.182, 13.478], [5.718, 0.02, 5.99], [2.946, 6.941, 5.639], [1.816, 2.212, 18.444], [1.311, 6.033, 14.475], [7.106, 8.815, 20.527], [8.83, 4.978, 18.697], [1.995, 7.503, 18.392], [7.103, 3.568, 20.528], [8.89, 2.114, 18.528], [8.856, 3.242, 22.339], [8.856, 8.494, 22.34], [5.354, 4.683, 20.822], [3.583, 10.142, 16.797], [1.777, 10.18, 18.56], [10.577, 1.038, 18.18], [10.604, 8.816, 20.523], [1.862, 0.8, 22.286], [8.854, 9.931, 20.813], [3.708, 6.289, 18.209], [3.527, 1.092, 18.255], [1.832, 3.605, 16.866], [10.608, 0.842, 20.332], [5.356, 0.8, 22.286], [3.602, 3.569, 20.529], [10.586, 2.259, 16.579], [1.756, 4.143, 14.827], [5.356, 9.93, 20.814], [5.4, 10.173, 18.671], [1.853, 3.24, 22.346], [7.942, 0.697, 12.531], [5.498, 7.495, 18.291], [7.105, 6.092, 20.337], [3.604, 7.346, 21.918], [1.907, 4.927, 18.707], [3.604, 2.093, 21.914], [8.951, 3.646, 17.04], [10.605, 2.096, 21.914], [7.306, 5.289, 16.586], [1.804, 8.899, 16.795], [1.85, 8.493, 22.34], [1.855, 4.681, 20.821], [10.865, 6.275, 18.199], [4.818, 9.087, 14.777], [3.607, 0.846, 20.326], [8.552, 10.114, 18.623], [5.459, 9.036, 16.935], [5.35, 3.24, 22.342], [7.177, 6.329, 18.262], [4.288, 0.701, 15.081], [10.608, 3.565, 20.527], [8.848, 0.803, 22.284], [3.405, 2.132, 16.386], [1.861, 6.053, 22.29], [1.854, 9.932, 20.813], [9.142, 7.501, 18.269], [3.609, 6.096, 20.334], [3.603, 8.821, 20.532], [10.604, 6.092, 20.336], [8.857, 6.052, 22.292], [7.51, 8.54, 16.746], [6.926, 1.23, 18.16], [7.103, 0.843, 20.328], [5.356, 8.49, 22.34], [7.106, 7.344, 21.918], [5.214, 2.265, 18.39], [7.274, 2.565, 16.698], [10.605, 7.348, 21.916], [5.458, 5.035, 18.632], [6.021, 0.422, 16.305], [7.103, 2.095, 21.912], [8.857, 4.682, 20.819], [5.355, 6.05, 22.296], [1.696, 9.756, 14.975], [5.045, 2.575, 14.496], [1.511, 5.406, 12.443], [5.356, 3.739, 16.598], [2.982, 7.026, 14.09], [7.737, 5.591, 14.33], [9.088, 2.221, 13.657], [3.783, 7.64, 16.468], [10.252, 9.632, 16.965], [1.976, 3.064, 12.668], [0.836, 7.189, 16.151], [3.437, 4.954, 16.756]]}, "notes_on_the_results": {"known_limit": "Where our DFT code holds a lanthanide's 4f shell in the core, it uses pslibrary's PAW files with an added f projector. That projector was set by agreement with VASP, so a repeat in VASP isn't wholly independent. "}, "run_times": ["melt and quench of 2 cells with the learned potential PET-MAD, 64 runs (154 atoms): 2,962 to 6,970 s each on 4 vCPUs (AMD EPYC).", "r²SCAN relaxation in our DFT code, 128 runs (154 atoms): 125 to 928 s each on 16 vCPUs (AMD EPYC, Intel Xeon).", "HSE06 single point in our DFT code, 4 runs (154 atoms): 391 to 704 s each on 16 vCPUs (AMD EPYC, Intel Xeon)."]}